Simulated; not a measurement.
{"formula": "CuAg6Zn5", "space_group": "Immm", "property": "Bader charges", "method": {"name": "r²SCAN, with Bader's analysis of the density", "program": "our DFT code", "known_error": "In our tests on over 100 crystals, our DFT code's and VASP's mean charges of an element differed by 0.01 e in the median, and by about 0.3 e at most, in perchlorates, where our DFT code's match a calculation with all the electrons."}, "notes": ["A Bader charge is not an oxidation state: in a salt it's usually smaller, and in an alloy it also counts how the atoms share the space.", "Our own script averages the atoms' charges, and gives any maximum of the density on a bond between two like atoms of a non-metal or metalloid to those atoms.", "Electrons between the atoms, as in an electride, count as an atom's unless the density has a maximum there."], "structure": {"cell": {"a": 4.107, "b": 7.276, "c": 12.33}, "sites": [["Cu", "2a", 0, 0, 0], ["Ag", "4h", 0, 0.25, 0.5], ["Ag", "8l", 0, 0.2496, 0.1659], ["Zn", "2d", 0.5, 0, 0.5], ["Zn", "4i", 0, 0, 0.3317], ["Zn", "4j", 0.5, 0, 0.1623]], "relaxed_in": "r²SCAN", "starting_structure": "a calculated one from the Alexandria database"}, "values": {"mean_charges_e": {"Cu": 0.06, "Ag": -0.25, "Zn": 0.29}, "mean_basin_volumes_Å3": {"Cu": 13.1, "Ag": 17.5, "Zn": 13.3}}, "ground_state": {"method": "r²SCAN", "program": "our DFT code", "energy_above_hull_meV_per_atom": 51, "magnetic_order": "none"}, "run_times": {"this_property": ["Our DFT code, r²SCAN single point with Bader charges (12 atoms, 480 k-points): 53 s on 4 vCPUs (AMD EPYC)."]}}